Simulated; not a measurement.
{"formula": "LiH", "space_group": "Fm-3m", "property": "the optical frequencies, with the atoms that move in each", "method": {"name": "lattice dynamics at Γ, starting from the crystal as relaxed in revPBE", "program": "our DFT code", "run_in": "revPBE", "as_run": ["Our DFT code calculated the vibrations at Γ by perturbation theory in revPBE, for the relaxed crystal."], "in_general": "The harmonic frequencies at the zone centre of the primitive cell are calculated in the ground state's own method and magnetic order, for a metal or an insulator. They leave out the longitudinal shift, anharmonicity and the rest of the zone, so they can't show that a crystal is stable. Against 15 or more crystals' measurements, r²SCAN's and HSE06's highest frequency was typically 2 or 3% off, more if soft. Our DFT code gives the force constants, or VASP the forces on displaced atoms, from which our own scripts take them. The scripts impose the crystal's symmetry and the acoustic sum rule, and find the modes."}, "notes": ["Our DFT code calculated the vibrations at Γ by perturbation theory in revPBE, for the relaxed crystal."], "values": {"lowest_optical_vibration_at_Γ_in_cm⁻¹": 554, "highest_vibration_at_Γ_without_the_longitudinal_shift_in_cm⁻¹": 554}, "structure": {"cell": {"a": 4.062}, "sites": [["Li", "4a", 0, 0, 0], ["H", "4b", 0.5, 0.5, 0.5]], "relaxed_in": "revPBE", "starting_structure": "a measured one, of the deuterated compound, from the Crystallography Open Database"}, "notes_on_the_results": {"notes": ["Optical vibrations at Γ in cm⁻¹: 554 (×3). Its kinetic energy is 87% H and 13% Li. In a polar crystal these are the transverse frequencies.", "Each element's frequency in cm⁻¹, if one of its atoms moved in every primitive cell, all in step, with the other atoms held, as a root mean square over sites and directions: Li 197 and H 518. That leaves out the forces between an atom and its own copies, the nearest 2.9 Å away, so an atom that moved alone could be far faster. The root mean square of all the frequencies at Γ, with the three acoustic ones as zero, is 392 cm⁻¹."]}, "run_times": {"this_calculation": ["Our DFT code, revPBE DFPT Γ-point phonons with their ground state (2 atoms, 8×8×8 k-mesh): 1 s on 4 vCPUs (Intel Xeon)."]}}